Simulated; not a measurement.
{"material": "amorphous SiO₂/largely crystalline HfO₂ with an oxide layer of 50% Bi and 50% Ca", "family": "dipole layers between amorphous silica and largely crystalline hafnia", "design": {"dopant": "Ca", "codopant": "Bi", "share": 50}, "added_cations_1e14_per_cm2": {"Bi": 3.63, "Ca": 3.63}, "method": "Learned potentials made this structure. NEP89 quenched the two films, and PET-MAD relaxed them, and then, with every mass set to 25 u, melted the middle of the stack at 5000 K, held it at 3200 K for 4.5 ps, cooled it to 1400 K in 9 ps and then to 100 K, and relaxed it. r²SCAN at 500 eV (PAW, Γ point, dipole correction) then relaxed it for up to 12 steps, towards 0.12 eV/Å. Atoms tagged 0 stayed where the potentials put them, and those tagged 2 moved as one body. The undoped stacks' and crystalline oxides' values were calculated beforehand in the DFT code, with the same PAW files. A threshold shift is the vacuum step of a blank, which is the same stack with a layer of HfO₂, less this stack's.", "check_against_measurements": "This method missed its check: for six elements, differences between mean shifts were 0.32 V off, where 0.25 was allowed and predicting no change gives 0.44. That supports a large change's direction, and not its size. The other quantities are unchecked. No measured shift was compared for Bi. No measured shift was compared for Ca.", "limits": "There is no silicon channel, gate metal or fixed charge, and the layer was put at the interface by hand. The potentials have no explicit long-range electrostatics. PET-MAD's energies favour large dipoles more than r²SCAN's do, so it probably exaggerates differences between layers. The slab's free faces can set its gap. The melt's height is fixed by an assumed volume for each oxide, which the added thickness mostly repeats.", "note": "This is one small glass. Its step scatters from glass to glass by 0.6 to 1.2 V, depending on the layer, so only the mean of many is a prediction. A state's shares are as the DFT code divides it among the atoms, and another division would give other shares.", "zero_of_the_shifts": "The blank only adds HfO₂ to HfO₂, which should shift nothing, yet its vacuum step lies 0.26 ± 0.05 V from that of the stack with no layer, for an unknown cause. So the zero of these shifts is unsure by about that much, and those from the blank were mostly more negative than the measured ones.", "threshold_shift_of_all_cells_V": {"mean": -0.897, "standard_error": 0.081, "cells": 127, "mean_from_the_stack_with_no_layer": -0.626}, "r2SCAN": {"vacuum_step_hafnia_less_silica_eV": -0.732, "slab_gap_eV": 3.68, "highest_filled_state_shares": {"Si": 0.02, "O": 0.88, "Hf": 0.02, "Ca": 0.01, "Bi": 0.07}, "lowest_empty_state_shares": {"Si": 0.03, "O": 0.43, "Hf": 0.02, "Ca": 0.0, "Bi": 0.51}, "threshold_shift_V": -0.12, "largest_force_left_eV_per_angstrom": 0.1, "dopants": {"Bi": {"effective_coordination_number": 4.3, "oxygen_bond_angstrom": 2.245, "share_of_its_oxygens_on_Si": 0.56, "share_of_its_oxygens_on_Hf": 0.56}, "Ca": {"effective_coordination_number": 5.27, "oxygen_bond_angstrom": 2.368, "share_of_its_oxygens_on_Si": 0.52, "share_of_its_oxygens_on_Hf": 0.57}}, "Si_O_Si_bridges": 42, "oxygens_on_one_Si": 13, "O_O_bonds": 0}, "structure_from_the_learned_potentials": {"cell_angstrom": [10.5, 10.5, 29.0], "elements": "Si O Si O O O O O O Si O O O O Si Si O Si O Si O O O O Si O Si Si O O Si O O Si Si Si O O O Si O Si O O O Si Si Si Si O O O O O O O O O O O Si Si O O Si O O Si O O O O O O O Hf Hf O O Hf O O O Hf O O Hf O Hf O O Hf O Hf O O Hf Hf O O Hf O O Hf O O O O Hf Hf Hf O O O O O Hf O Hf O O O O O O O O Hf Hf O O O Hf Hf Hf O O O O O O Hf Hf O Ca Bi O Bi O O O Ca O O O Bi O Bi O O Ca Ca", "tags": "000101000011010100011110011110011111011001010010000110010001110111100011112121111121212121212111112212112121222211122122222112111221221212221222111111111111111111", "positions_angstrom": [[9.522, 5.212, 6.369], [1.116, 10.161, 7.58], [8.882, 2.516, 6.362], [1.461, 9.702, 11.444], [2.77, 6.05, 5.537], [7.439, 1.24, 12.899], [8.828, 3.955, 5.586], [6.67, 3.954, 8.935], [2.35, 8.626, 5.655], [1.227, 9.735, 5.99], [2.419, 7.494, 12.422], [7.84, 7.313, 12.834], [7.623, 1.512, 6.095], [4.403, 8.35, 9.943], [9.323, 7.994, 6.309], [3.169, 4.407, 9.166], [2.025, 3.406, 5.274], [4.542, 7.228, 8.82], [2.175, 1.933, 7.325], [2.602, 0.39, 11.277], [8.55, 1.171, 10.426], [0.181, 1.392, 9.04], [10.24, 3.017, 11.846], [5.944, 7.46, 8.001], [6.15, 8.318, 6.621], [2.088, 1.541, 12.184], [8.758, 8.169, 11.851], [9.997, 8.026, 9.388], [2.724, 0.647, 9.644], [8.635, 5.38, 7.737], [1.447, 2.0, 5.868], [6.275, 9.969, 10.762], [6.322, 2.071, 10.844], [7.348, 6.051, 13.721], [7.338, 0.545, 11.384], [0.249, 4.203, 10.885], [1.71, 0.561, 5.147], [4.231, 3.21, 9.538], [5.211, 7.961, 12.365], [3.375, 7.465, 6.105], [9.518, 6.581, 5.527], [10.422, 9.117, 15.189], [7.717, 8.217, 6.201], [4.075, 5.795, 9.548], [3.365, 7.484, 7.73], [2.111, 4.739, 6.251], [1.222, 8.085, 11.538], [8.258, 4.146, 8.712], [6.875, 0.624, 7.262], [3.033, 4.495, 7.546], [9.944, 7.774, 7.815], [9.808, 7.596, 14.948], [10.314, 8.026, 12.38], [5.924, 9.937, 6.714], [8.842, 2.826, 7.96], [9.94, 9.607, 9.652], [4.935, 7.755, 5.65], [0.576, 4.932, 6.749], [10.242, 9.147, 5.621], [0.925, 7.544, 10.02], [9.301, 0.484, 9.158], [5.763, 2.636, 9.43], [5.98, 1.523, 8.254], [8.768, 7.5, 10.339], [5.012, 9.1, 11.223], [9.22, 4.357, 10.034], [9.657, 10.207, 14.258], [1.67, 0.915, 8.477], [10.326, 1.927, 5.991], [8.086, 10.448, 8.107], [1.698, 4.184, 9.916], [3.981, 10.201, 11.795], [10.396, 6.686, 17.825], [9.851, 9.483, 16.675], [1.501, 4.697, 23.848], [1.404, 5.272, 17.96], [8.506, 6.142, 22.318], [9.906, 1.657, 17.912], [3.865, 6.738, 14.519], [10.122, 7.387, 19.632], [0.434, 4.52, 16.12], [1.524, 1.468, 20.055], [6.749, 2.306, 21.842], [10.133, 2.521, 19.775], [1.494, 2.253, 23.786], [4.804, 4.465, 16.164], [3.249, 3.549, 23.425], [5.249, 9.099, 18.949], [6.751, 3.556, 23.429], [2.607, 3.759, 18.695], [5.004, 9.948, 23.845], [3.355, 2.132, 19.442], [10.248, 7.549, 21.827], [4.766, 6.448, 16.409], [8.229, 3.248, 19.875], [3.084, 6.402, 17.506], [9.324, 10.239, 18.459], [5.51, 10.199, 17.213], [6.754, 10.276, 22.032], [8.506, 9.954, 23.843], [6.824, 1.797, 19.756], [3.254, 5.02, 22.033], [5.17, 6.394, 20.204], [6.523, 7.797, 19.703], [10.25, 10.275, 22.021], [4.984, 1.084, 20.288], [3.248, 2.299, 21.837], [4.236, 1.29, 17.654], [5.004, 0.89, 22.323], [10.254, 8.803, 23.411], [1.501, 0.887, 22.31], [10.242, 2.303, 21.831], [6.051, 1.3, 15.666], [1.381, 6.324, 19.981], [8.9, 2.134, 15.271], [8.502, 2.261, 23.794], [5.004, 6.138, 22.321], [6.283, 6.765, 17.838], [3.255, 8.801, 23.415], [6.764, 7.554, 21.836], [3.257, 7.547, 21.832], [3.256, 10.272, 22.024], [4.998, 4.7, 23.853], [5.551, 3.182, 18.898], [8.713, 0.813, 20.204], [1.503, 7.506, 23.78], [8.223, 8.574, 18.811], [5.668, 2.902, 16.875], [9.432, 3.306, 16.773], [8.513, 7.51, 23.793], [6.753, 5.027, 22.039], [0.239, 9.248, 19.372], [8.502, 0.894, 22.316], [1.503, 6.134, 22.314], [7.826, 0.596, 14.795], [4.996, 2.256, 23.799], [10.341, 4.084, 18.613], [5.009, 7.507, 23.791], [8.503, 4.704, 23.85], [10.252, 5.021, 22.029], [7.124, 0.674, 18.12], [6.759, 8.804, 23.421], [10.249, 3.55, 23.421], [1.504, 9.948, 23.836], [3.288, 7.602, 19.521], [3.464, 8.892, 14.325], [6.695, 6.557, 15.117], [0.222, 5.779, 14.029], [8.683, 5.082, 13.924], [0.458, 5.482, 11.836], [7.517, 3.786, 17.081], [10.46, 0.883, 12.386], [8.38, 9.725, 11.925], [4.47, 8.693, 16.265], [7.164, 9.466, 15.961], [4.233, 6.067, 12.509], [6.309, 5.153, 12.858], [8.153, 7.567, 16.574], [1.514, 9.074, 15.057], [8.358, 6.424, 20.195], [7.954, 3.469, 12.132], [6.973, 4.899, 19.194]]}, "structure_after_r2SCAN": {"cell_angstrom": [10.5, 10.5, 29.0], "elements": "Si O Si O O O O O O Si O O O O Si Si O Si O Si O O O O Si O Si Si O O Si O O Si Si Si O O O Si O Si O O O Si Si Si Si O O O O O O O O O O O Si Si O O Si O O Si O O O O O O O Hf Hf O O Hf O O O Hf O O Hf O Hf O O Hf O Hf O O Hf Hf O O Hf O O Hf O O O O Hf Hf Hf O O O O O Hf O Hf O O O O O O O O Hf Hf O O O Hf Hf Hf O O O O O O Hf Hf O Ca Bi O Bi O O O Ca O O O Bi O Bi O O Ca Ca", "tags": "000101000011010100011110011110011111011001010010000110010001110111100011112121111121212121212111112212112121222211122122222112111221221212221222111111111111111111", "positions_angstrom": [[9.522, 5.212, 6.369], [1.116, 10.161, 7.58], [8.882, 2.516, 6.362], [1.544, 9.744, 11.432], [2.77, 6.05, 5.537], [7.5, 1.291, 12.882], [8.828, 3.955, 5.586], [6.67, 3.954, 8.935], [2.35, 8.626, 5.655], [1.227, 9.735, 5.99], [2.483, 7.507, 12.374], [7.925, 7.371, 12.844], [7.623, 1.512, 6.095], [4.42, 8.373, 9.922], [9.323, 7.994, 6.309], [3.179, 4.412, 9.163], [2.025, 3.406, 5.274], [4.542, 7.228, 8.82], [2.175, 1.933, 7.325], [2.674, 0.433, 11.248], [8.563, 1.212, 10.401], [0.192, 1.408, 9.036], [10.282, 3.056, 11.839], [5.944, 7.46, 8.001], [6.15, 8.318, 6.621], [2.165, 1.607, 12.129], [8.82, 8.223, 11.842], [10.03, 8.056, 9.381], [2.759, 0.655, 9.611], [8.635, 5.38, 7.737], [1.447, 2.0, 5.868], [6.325, 9.996, 10.717], [6.329, 2.083, 10.842], [7.443, 6.102, 13.717], [7.362, 0.589, 11.369], [0.264, 4.243, 10.868], [1.71, 0.561, 5.147], [4.236, 3.212, 9.529], [5.276, 8.003, 12.332], [3.375, 7.465, 6.105], [9.518, 6.581, 5.527], [10.551, 9.188, 15.147], [7.717, 8.217, 6.201], [4.09, 5.799, 9.544], [3.365, 7.484, 7.73], [2.111, 4.739, 6.251], [1.292, 8.127, 11.504], [8.258, 4.146, 8.712], [6.875, 0.624, 7.262], [3.033, 4.495, 7.546], [9.944, 7.774, 7.815], [9.961, 7.662, 14.904], [10.383, 8.104, 12.337], [5.924, 9.937, 6.714], [8.842, 2.826, 7.96], [9.958, 9.635, 9.643], [4.935, 7.755, 5.65], [0.576, 4.932, 6.749], [10.242, 9.147, 5.621], [0.98, 7.606, 9.981], [9.304, 0.504, 9.149], [5.766, 2.639, 9.428], [5.98, 1.523, 8.254], [8.812, 7.529, 10.34], [5.065, 9.13, 11.183], [9.223, 4.357, 10.027], [9.778, 10.258, 14.203], [1.67, 0.915, 8.477], [10.326, 1.927, 5.991], [8.086, 10.448, 8.107], [1.708, 4.206, 9.905], [4.055, 10.251, 11.76], [10.563, 6.801, 17.782], [9.965, 9.565, 16.622], [1.676, 4.815, 23.806], [1.556, 5.377, 17.927], [8.682, 6.26, 22.276], [10.069, 1.744, 17.863], [3.949, 6.8, 14.508], [10.286, 7.501, 19.587], [0.572, 4.62, 16.07], [1.7, 1.563, 20.012], [6.925, 2.425, 21.8], [10.308, 2.615, 19.724], [1.67, 2.372, 23.743], [4.95, 4.556, 16.141], [3.425, 3.668, 23.382], [5.415, 9.188, 18.911], [6.926, 3.674, 23.386], [2.763, 3.861, 18.664], [5.18, 10.066, 23.803], [3.522, 2.242, 19.412], [10.423, 7.667, 21.785], [4.914, 6.534, 16.386], [8.402, 3.34, 19.817], [3.243, 6.507, 17.489], [9.464, 10.341, 18.407], [5.654, 10.294, 17.181], [6.93, 10.394, 21.989], [8.682, 10.072, 23.8], [6.994, 1.893, 19.718], [3.43, 5.138, 21.991], [5.337, 6.5, 20.166], [6.695, 7.892, 19.677], [10.426, 10.394, 21.979], [5.153, 1.187, 20.245], [3.424, 2.417, 21.795], [4.394, 1.389, 17.614], [5.18, 1.009, 22.28], [10.429, 8.921, 23.369], [1.677, 1.006, 22.268], [10.418, 2.421, 21.789], [6.196, 1.376, 15.632], [1.541, 6.427, 19.93], [9.049, 2.189, 15.228], [8.678, 2.379, 23.752], [5.18, 6.257, 22.279], [6.438, 6.854, 17.804], [3.431, 8.92, 23.373], [6.94, 7.673, 21.794], [3.433, 7.666, 21.79], [3.431, 10.39, 21.982], [5.174, 4.818, 23.811], [5.726, 3.277, 18.851], [8.89, 0.914, 20.156], [1.679, 7.624, 23.738], [8.379, 8.659, 18.741], [5.829, 2.995, 16.835], [9.589, 3.384, 16.72], [8.689, 7.629, 23.751], [6.928, 5.145, 21.997], [0.39, 9.363, 19.312], [8.677, 1.013, 22.274], [1.678, 6.252, 22.272], [7.956, 0.663, 14.77], [5.172, 2.375, 23.756], [10.498, 4.175, 18.556], [5.184, 7.625, 23.749], [8.679, 4.823, 23.807], [10.428, 5.139, 21.986], [7.283, 0.756, 18.083], [6.934, 8.922, 23.379], [10.425, 3.669, 23.378], [1.68, 10.066, 23.793], [3.459, 7.727, 19.486], [3.581, 8.956, 14.312], [6.775, 6.628, 15.095], [0.325, 5.832, 13.999], [8.775, 5.144, 13.948], [0.443, 5.544, 11.783], [7.679, 3.869, 17.026], [10.533, 0.929, 12.341], [8.404, 9.77, 11.912], [4.598, 8.784, 16.23], [7.297, 9.531, 15.931], [4.313, 6.104, 12.518], [6.411, 5.209, 12.836], [8.292, 7.639, 16.546], [1.648, 9.177, 15.056], [8.518, 6.535, 20.145], [8.009, 3.516, 12.138], [7.139, 4.996, 19.154]]}, "run_times": ["melt and quench of 2 cells with the learned potential PET-MAD, 64 runs (162 atoms): 3,067 to 6,773 s each on 4 vCPUs (AMD EPYC, Intel Xeon).", "r²SCAN relaxation, 128 runs (162 atoms): 112 to 903 s each on 16 vCPUs (AMD EPYC, Intel Xeon).", "HSE06 single point, 4 runs (162 atoms): 463 to 796 s each on 16 vCPUs (AMD EPYC)."]}